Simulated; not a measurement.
{"property": "hyperfine couplings of a paramagnetic defect, as ESR and ENDOR would see them", "host": "zinc-blende GaAs", "formula": "GaAs", "defect": "a vacancy of As", "symbol": "v_As", "charge": 0, "spin_S": "1/2", "method": "Every coupling is calculated by DFT, and not measured, in the plane-wave PAW program VASP 6.6.1 (a patched build), with the tensors as in Szász, Hornos, Marsman and Gali (Phys. Rev. B 88, 075202). Each is under its method's name: the screened hybrid HSE06; DD-PBE0, an unscreened hybrid with a share of 1/ε∞ = 0.086 of exact exchange (with ε∞ from r²SCAN in our DFT code); the meta-GGA r²SCAN; or the GGA PBEsol. With less exact exchange a trapped carrier tends to spread further. The cell has 216 sites, on r²SCAN's lattice from our DFT code, with one mean-value k-point, a cutoff of 280 eV and the PAW files As_GW and Ga_GW. The starting structure and the spin came from an earlier search over sites, shapes and spins, in r²SCAN and HSE06 in our DFT code. HSE06 relaxed it at that spin, aiming at forces under 0.05 eV/Å. Each method was then made self-consistent at that one structure and spin, from HSE06's orbitals. To show the one k-point's error, which is probably smaller in the hybrids, PBEsol was also run on a 2×2×2 Monkhorst–Pack mesh. It leaves out the frozen core's polarisation at As and Ga. No quadrupole coupling is given for Ga, as the field gradient there depends too much on the PAW file or on spin–orbit coupling. The calculation is scalar-relativistic, with no spin–orbit coupling, and so has no g shift and no orbital term. It has no vibrations either. Nuclear spins, moments and abundances are from EasySpin's table, after Stone (IAEA INDC(NDS)-0658 and 0650).", "lab_check": "For nuclei other than transition-metal guests' own, the method passed its check against 73 measured couplings of 45 centres: HSE06's median error in a coupling's size was 7%, with 65 within 30%. DD-PBE0's was 7%, r²SCAN's 10% and PBEsol's 19%. HSE06's median error in 16 measured quadrupole couplings' sizes was 8%, and 58 of 71 centres had the point group of their source's model. Signs weren't checked, and many of the measured values were read from abstracts or from others' tables. Another 8 measured centres have no finished calculation.", "known_error": "In tests in HSE06 on a few centres, the largest coupling of the atom with the most spin changed by up to 7% in a cell twice as large (5 centres, in SiC, AlN, Si₃N₄ and HfO₂), by up to 3% with a higher cutoff and finer grids (9 centres), and by under 1% when relaxed further (10). In the first two of those tests, weaker couplings changed by up to 11% and 6%. All of those were at the Γ point. For five more centres in smaller cells of InGaZnO₄, In₂O₃ and ZnO, three of them at a mean-value point, the higher cutoff and finer grids changed none by over 4%. In narrower gaps the spin reaches further, and the errors are larger: for Se⁺ in Si, in PBEsol, 512 sites on a mesh changed the nearest Si's coupling by about 20%, and a weaker one by over a factor of two. Each PAW file was tested on a few small radicals or free ions, against all-electron X2C in PySCF in the same functional, with the coupling's operator by our own code. Each isotope below has VASP's error in a for the worst test with s-like spin, and for the worst with pure p or d spin, whose a comes from polarisation alone, where there was such a test. Those errors are percentages of the all-electron HSE06 value, and a positive one lies on the side away from zero. With p or d spin, much of r²SCAN's and PBEsol's difference from HSE06 in a is this error in the core's treatment, so b and the atoms' spins compare the functionals more fairly. The field gradients weren't tested in that way. Quadrupole couplings of B, Zn, Ga, Ge and In may be somewhat off. Searching 61 defects again, with three times the random moves, found a lower state at 7 of their 183 stable charges (4%).", "definitions": "Couplings are for H = S·A·I, with the state's whole spin S, and include the sign of the isotope's magnetic moment. The isotropic part a is the contact term. The axial part b is half of the dipolar principal value of largest size, so an axial tensor has a + 2b along its axis and a − b across it. At g = 2, 28.0 MHz splits a line by 1 mT. Vzz is the electric field gradient's principal value of largest size, and η is |Vxx − Vyy|/|Vzz|. In the methods other than HSE06, b and Vzz are from the principal values whose axes lie nearest to HSE06's. An atom's spin is the net spin, in electrons, of all the space that is nearer to it than to any other atom, so a vacancy's is shared among its neighbours. The parts by angular momentum are those within its PAW sphere, which misses much of a diffuse orbital and can take in some of a neighbour's. Places are in Å from the defect's middle. They and the axes are in the Cartesian frame of the primitive cell below. A small v is a vacancy.", "notes": ["In the search this charge was never the lowest, at any Fermi level in the gap, so it would be seen only out of equilibrium, as after light or irradiation."], "structure_in_HSE06": {"in_words": "A 4-fold site of As is empty. Of the host's other atoms, these have drawn together: Ga–Ga from 4.01 to 2.90 Å.", "atoms_as_element_x_y_z_spin": ["Ga 1.03 1.37 -1.02 0.05", "Ga -1.02 1.37 1.03 0.05", "Ga 1.32 -1.33 1.32 0.41", "Ga -1.63 -1.64 -1.62 0.01"]}, "spin_on_all_atoms_by_element": {"HSE06": {"As": 0.33, "Ga": 0.67}, "DD-PBE0": {"As": 0.35, "Ga": 0.65}, "r²SCAN": {"As": 0.35, "Ga": 0.65}, "PBEsol": {"As": 0.37, "Ga": 0.63}, "PBEsol on the mesh": {"As": 0.38, "Ga": 0.62}}, "isotopes": {"⁶⁹Ga": {"I": "3/2", "γ/2π_MHz/T": 10.248, "Q_barn": 0.171, "natural_abundance_percent": 60.108, "tests_on_radicals": {"with s-like spin": {"all_electron_a_in_HSE06_MHz": 1783, "VASP's_error_percent": {"HSE06": 1, "r²SCAN": -4, "PBEsol": 1}}, "with pure p spin": {"all_electron_a_in_HSE06_MHz": -310, "VASP's_error_percent": {"HSE06": 6, "r²SCAN": 39, "PBEsol": 2}}, "VASP's_error_in_b_in_HSE06_percent": 3}}, "⁷⁵As": {"I": "3/2", "γ/2π_MHz/T": 7.315, "Q_barn": 0.314, "natural_abundance_percent": 100.0, "tests_on_radicals": {"with s-like spin": {"all_electron_a_in_HSE06_MHz": 1127, "VASP's_error_percent": {"HSE06": 2, "r²SCAN": -3, "PBEsol": 3}}, "with pure p spin": {"all_electron_a_in_HSE06_MHz": -25.0, "VASP's_error_percent": {"HSE06": 43, "r²SCAN": 218, "PBEsol": -30}}, "VASP's_error_in_b_in_HSE06_percent": 1}}}, "about_the_shells": "No symmetry was imposed on the runs. The approximate point group has those of the crystal's operations that keep the nearby atoms within 0.07 Å (0.2 Å in a flexible network, if its bonds match), and the main spins and their couplings within 15%, in HSE06 or on a mesh if one was run. Spins and tensors are averaged over it, since the supercell and its k-point often have less symmetry than the defect. Where they split like nuclei by more than that, the group found is too low. A shell is the nuclei of one element that lie about as far from the defect's middle and whose principal values match within about 5% of the largest, by symmetry or by chance. Its values are their mean, and its place, neighbours and axis are those of one of them. Only the defect's own atoms, those with the most spin and the most strongly coupled are given, and none that lies nearly as close to the defect's image in the next cell. The values are for one frozen structure, whose spin can be gathered on fewer atoms than ESR finds. A real centre that hops or tunnels between like distortions shows their average, and one on another of the host's sites may differ.", "approximate_point_group": "Cs", "shells": [{"nucleus": "⁶⁹Ga", "count": 1, "role": "the one with the most spin in HSE06", "place_Å": "1.32 -1.33 1.32", "neighbours": "3 As at 2.48 to 2.49 Å", "spin_on_each_atom": {"HSE06": 0.406, "DD-PBE0": 0.368, "r²SCAN": 0.397, "PBEsol": 0.333, "PBEsol on the mesh": 0.299}, "spin_in_its_sphere_in_HSE06": {"s": 0.133, "p": 0.172, "d": -0.001}, "isotropic_a_MHz": {"HSE06": 2095, "DD-PBE0": 1904, "r²SCAN": 2007, "PBEsol": 1744, "PBEsol on the mesh": 1502}, "axial_b_MHz": {"HSE06": 69.6, "DD-PBE0": 62.7, "r²SCAN": 70.9, "PBEsol": 55.2, "PBEsol on the mesh": 50.0}, "principal_values_in_HSE06_MHz": [2234, 2026, 2025], "axis_of_b_in_HSE06": "0.58 -0.56 0.58"}, {"nucleus": "⁶⁹Ga", "count": 2, "place_Å": "-1.02 1.37 1.03", "from_the_nearest_atom_with_the_most_spin_Å": 3.59, "neighbours": "3 As at 2.50 to 2.63 Å and 1 Ga at 2.90 Å", "spin_on_each_atom": {"HSE06": 0.046, "DD-PBE0": 0.045, "r²SCAN": 0.042, "PBEsol": 0.046, "PBEsol on the mesh": 0.053}, "spin_in_its_sphere_in_HSE06": {"s": 0.015, "p": 0.009, "d": 0.007}, "isotropic_a_MHz": {"PBEsol": 229, "PBEsol on the mesh": 347}, "axial_b_MHz": {"HSE06": 8.78, "DD-PBE0": 7.51, "r²SCAN": 9.85, "PBEsol": 6.32, "PBEsol on the mesh": 6.58}, "principal_values_in_HSE06_MHz": [269, 246, 239], "axis_of_b_in_HSE06": "-0.48 -0.15 0.87"}, {"nucleus": "⁷⁵As", "count": 2, "place_Å": "0.02 -2.83 2.82", "from_the_nearest_atom_with_the_most_spin_Å": 2.48, "neighbours": "4 Ga at 2.44 to 2.48 Å", "spin_on_each_atom": {"HSE06": 0.06, "DD-PBE0": 0.059, "r²SCAN": 0.059, "PBEsol": 0.056, "PBEsol on the mesh": 0.053}, "spin_in_its_sphere_in_HSE06": {"s": 0.006, "p": 0.024, "d": 0.002}, "isotropic_a_MHz": {"HSE06": 124, "r²SCAN": 126, "PBEsol": 111, "PBEsol on the mesh": 97.9}, "axial_b_MHz": {"HSE06": 17.4, "DD-PBE0": 16.8, "r²SCAN": 17.6, "PBEsol": 15.5, "PBEsol on the mesh": 15.3}, "principal_values_in_HSE06_MHz": [159, 109, 104], "axis_of_b_in_HSE06": "0.45 0.64 -0.62", "quadrupole_coupling_eQVzz/h_MHz": {"HSE06": 21.3, "DD-PBE0": 23.2, "r²SCAN": 22.1, "PBEsol": 24.2, "PBEsol on the mesh": 22.2}, "η_in_HSE06": 0.9}, {"nucleus": "⁶⁹Ga", "count": 2, "place_Å": "4.25 -4.25 1.42", "from_the_nearest_atom_with_the_most_spin_Å": 4.14, "neighbours": "4 As at 2.45 to 2.46 Å", "spin_on_each_atom": {"HSE06": 0.027, "DD-PBE0": 0.027, "r²SCAN": 0.027, "PBEsol": 0.027, "PBEsol on the mesh": 0.025}, "spin_in_its_sphere_in_HSE06": {"s": 0.009, "p": 0.012, "d": 0.003}, "isotropic_a_MHz": {"HSE06": 140, "DD-PBE0": 146, "r²SCAN": 142, "PBEsol": 150}, "axial_b_MHz": {"HSE06": 6.22, "DD-PBE0": 5.85, "r²SCAN": 6.58, "PBEsol": 5.33, "PBEsol on the mesh": 5.3}, "principal_values_in_HSE06_MHz": [152, 135, 133], "axis_of_b_in_HSE06": "0.45 -0.43 0.78"}, {"nucleus": "⁷⁵As", "count": 1, "place_Å": "2.81 -0.02 2.81", "from_the_nearest_atom_with_the_most_spin_Å": 2.49, "neighbours": "4 Ga at 2.45 to 2.49 Å", "spin_on_each_atom": {"HSE06": 0.05, "DD-PBE0": 0.05, "r²SCAN": 0.05, "PBEsol": 0.047, "PBEsol on the mesh": 0.038}, "spin_in_its_sphere_in_HSE06": {"s": 0.005, "p": 0.019, "d": 0.002}, "isotropic_a_MHz": {"PBEsol on the mesh": 73.9}, "axial_b_MHz": {"HSE06": 14.3, "DD-PBE0": 13.9, "r²SCAN": 14.4, "PBEsol": 12.8, "PBEsol on the mesh": 10.4}, "principal_values_in_HSE06_MHz": [137, 96.1, 92.7], "axis_of_b_in_HSE06": "0.65 0.40 0.65", "quadrupole_coupling_eQVzz/h_MHz": {"HSE06": 22.7, "DD-PBE0": 24.3, "r²SCAN": 23.1, "PBEsol": 25.2, "PBEsol on the mesh": 24.9}, "η_in_HSE06": 0.28}, {"nucleus": "⁷⁵As", "count": 2, "place_Å": "-0.01 2.82 -2.78", "from_the_nearest_atom_with_the_most_spin_Å": 5.99, "neighbours": "4 Ga at 2.44 to 2.51 Å", "spin_on_each_atom": {"HSE06": 0.025, "DD-PBE0": 0.025, "r²SCAN": 0.026, "PBEsol": 0.024, "PBEsol on the mesh": 0.028}, "spin_in_its_sphere_in_HSE06": {"s": 0.005, "p": 0.01}, "isotropic_a_MHz": {"HSE06": 114, "DD-PBE0": 115, "r²SCAN": 118, "PBEsol on the mesh": 95.3}, "axial_b_MHz": {"PBEsol": 6.23, "PBEsol on the mesh": 8.52}, "principal_values_in_HSE06_MHz": [128, 107, 106], "axis_of_b_in_HSE06": "0.53 -0.58 0.62", "quadrupole_coupling_eQVzz/h_MHz": {"HSE06": -22.9, "DD-PBE0": -23.2, "r²SCAN": -23.7, "PBEsol": -22.7, "PBEsol on the mesh": -24.1}, "η_in_HSE06": 0.87}, {"nucleus": "⁶⁹Ga", "count": 1, "place_Å": "4.24 -1.42 4.24", "from_the_nearest_atom_with_the_most_spin_Å": 4.13, "neighbours": "4 As at 2.45 to 2.46 Å", "spin_on_each_atom": {"HSE06": 0.023, "DD-PBE0": 0.023, "r²SCAN": 0.023, "PBEsol": 0.024, "PBEsol on the mesh": 0.019}, "spin_in_its_sphere_in_HSE06": {"s": 0.007, "p": 0.011, "d": 0.003}, "isotropic_a_MHz": {"PBEsol": 123, "PBEsol on the mesh": 83.4}, "axial_b_MHz": {"HSE06": 5.32, "DD-PBE0": 5.06, "r²SCAN": 5.66, "PBEsol": 4.71, "PBEsol on the mesh": 4.03}, "principal_values_in_HSE06_MHz": [124, 109, 107], "axis_of_b_in_HSE06": "-0.46 0.76 -0.46"}, {"nucleus": "⁷⁵As", "count": 2, "caution": "Some of these results are doubtful; see the notes after them.", "place_Å": "5.67 -5.67 0.00", "from_the_nearest_atom_with_the_most_spin_Å": 6.28, "neighbours": "4 Ga at 2.45 to 2.46 Å", "spin_on_each_atom": {"HSE06": 0.017, "DD-PBE0": 0.018, "r²SCAN": 0.018, "PBEsol": 0.018, "PBEsol on the mesh": 0.018}, "spin_in_its_sphere_in_HSE06": {"s": 0.003, "p": 0.007}, "isotropic_a_MHz": {"HSE06": 57.3, "DD-PBE0": 61.7, "r²SCAN": 60.0, "PBEsol": 67.1, "PBEsol on the mesh": 51.1}, "axial_b_MHz": {"HSE06": 4.95, "DD-PBE0": 5.09, "r²SCAN": 5.38, "PBEsol": 4.97, "PBEsol on the mesh": 5.36}, "principal_values_in_HSE06_MHz": [67.2, 53.0, 51.8], "axis_of_b_in_HSE06": "-0.58 0.57 0.59", "quadrupole_coupling_eQVzz/h_MHz": {"HSE06": 7.17, "DD-PBE0": 8.16, "r²SCAN": 7.57, "PBEsol": 9.09, "PBEsol on the mesh": 4.18}, "η_in_HSE06": 0.4, "notes_on_the_results": {"caution": ["Between the one k-point and the mesh, PBEsol differs by over a third in this shell's quadrupole coupling, so every method is rough there."]}}], "agreement_between_methods": {"about": "Each is against HSE06. The overlap is 1 − Σ|s − s′|/Σ(|s| + |s′|) over all atoms, and is 1 where their spins are the same. The counts and the mean are over the shells above that have a principal value of 5 MHz or more in HSE06, and the mean is of the changes' sizes, in the principal value whose axis lies nearest to that of HSE06's largest.", "DD-PBE0": {"overlap_of_the_atoms'_spins": 0.96, "shells_with_the_same_sign_of_a": "8 of 8", "same_strongest_shell": true, "mean_change_in_the_largest_principal_value_percent": 5}, "r²SCAN": {"overlap_of_the_atoms'_spins": 0.98, "shells_with_the_same_sign_of_a": "8 of 8", "same_strongest_shell": true, "mean_change_in_the_largest_principal_value_percent": 3}, "PBEsol": {"overlap_of_the_atoms'_spins": 0.91, "shells_with_the_same_sign_of_a": "8 of 8", "same_strongest_shell": true, "mean_change_in_the_largest_principal_value_percent": 9}}, "host_crystal": {"space_group": "F-43m", "primitive_cell_Å": ["2.8340 -2.8341 0.0000", "-2.8340 0.0000 -2.8340", "2.8340 2.8341 0.0000"], "supercell_matrix": [[3, 6, 3], [3, 0, 3], [3, 0, -3]], "nearest_image_Å": 17}, "run_times": ["a rough start in PBEsol or PBEsol+U, an HSE06 relaxation, and the couplings in HSE06 and then in the three other methods, and in PBEsol on a mesh, in VASP (215 atoms): 7,184 s on 32 vCPUs (AMD EPYC)."]}